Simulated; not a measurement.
{"film": "amorphous In–Ga–Zn oxide (In:Ga:Zn = 4:2:3)", "defect": "an oxygen vacancy", "method": "Plane-wave PAW DFT in VASP 6.6.1, with the potentials In_d, Ga_d_GW, Zn, O and H, at 450 eV, in a periodic amorphous cell of about 72 metal atoms, made self-consistent at the one k-point (¼, ¼, ¼). Each run begins with a rough one in PBEsol, which in a charged cell gives a BRMIX warning, as it starts from neutral atoms. Every run is a single point at a structure that r²SCAN relaxed in our DFT code, in a cell that a learned potential had quenched. A defect's structure is a minimum from a search about one site. It needn't be the lowest there, nor its charge the stable one. The cell has one defect for about 100 O, and a uniform background cancels any charge. Its O are matched to the perfect film's by the least movement, which also names any vacant site, and a distance from the defect is from the nearest of that site and its H. The O K edge is the absorption of X-rays by one O's 1s electron, in the dipole approximation, as the mean of three polarisations. The cell is made self-consistent, without spin, with a whole 1s electron or half of one taken from that O and from the cell, in the meta-GGA r²SCAN or LAK. With that density held, the empty levels are found at four special k-points. A line's energy is its level, plus the cost in total energy of the whole hole in the same functional, plus one constant for each method, which puts crystalline ZnO's highest peak at 537.6 eV, the median of seven published spectra, which span 1.1 eV. Lines are Gaussians, 1 eV wide at half height, and there are no vibrations or excitations of a second electron. Everything is for 528 to 548 eV. The edge is where the cross-section first reaches 0.25 Mb, the mean energy is weighted by it, and a peak is a maximum that stands out by 3% of the highest. An initial-state shift is the depth of r²SCAN's 1s level with no hole, less the mean in the perfect cell. For that, the levels of the half of the atoms that lie furthest from the defect are aligned with the perfect cell's. The O is the hydroxyl's, or at a vacancy the one within 4 Å whose level the vacancy changes most, up or down. It's compared with the O at the same site of the perfect film. A film's spectrum would be the mean over all its O. The initial-state shifts aren't corrected for the charged defect's periodic images or background. In, Ga and Zn count as bonded to O within 2.65, 2.35 and 2.5 Å, and to H within 2.45, 2.2 and 2.25, and H to O within 1.3.", "film's_making": "The film is modelled by 6 cubic, periodic and stoichiometric cells of 168 atoms, with no surface and no hydrogen of their own. A learned potential cooled each from a melt, at 10 K/ps from 1,900 to 700 K, at no pressure. 2 more of this film's cells were dropped for beginning to crystallise. r²SCAN relaxed the cells to zero pressure, though a cube keeps a shear stress of about 1 GPa, and aged them: it put a vacancy (neutral, and +2) or a proton at each O, or a hydride beside each metal atom, relaxed, undid that and relaxed again, and kept any form that was over 0.04 eV lower with no O–O or metal–metal bond. A wider search can still find lower ones. A sputtered or ALD film isn't made so, and its structure may differ.", "known_errors": "At three sites in r²SCAN with a whole hole, a 3×3×3 mesh in place of the four k-points changed the cross-section by 1% on average, and moved the edge and peaks by at most 0.1 eV, though a faint peak can come or go. No larger cell was tried, and no second code has repeated a spectrum.", "lab_check": "Six measured peaks of crystalline β-Ga₂O₃, In₂O₃ and Mg(OH)₂ were compared with our nearest ones. On the scale that we had fixed beforehand, from the highest peaks of ZnO and MgO, r²SCAN's with a whole hole were 1.0 eV off on average, or 30% of the peaks' spacing, which misses our bar of 15%. That matched different peaks of MgO, so after seeing the spectra we set the scale here on ZnO alone. On it the miss is 0.5 eV (15%) with a whole hole in either functional, which is no fresh test. Half a hole does as well on the oxides, but gives no separate first peak in the hydroxide. The heights weren't checked, and we found no measured spectrum of a film like these or of a defect.", "series": "O K edges: oxygen vacancies in amorphous In–Ga–Zn oxide (In:Ga:Zn = 4:2:3)", "cell": {"name": "cell 3, site 149", "atoms_with_no_defect": "In32 Ga16 Zn24 O96", "side_Å": 13.0, "film's_density_g/cm³": 6.04}, "charge": "+2", "metals_about_the_vacant_site_in_the_perfect_film": "In2Zn", "atoms_within_4_Å_of_the_defect_or_described_below,_by_their_numbers_in_this_cell,_xyz_in_Å": "the vacant site: 0.00 0.00 0.00; O 165: 0.73 0.39 1.76; Zn 55: -1.32 0.64 1.40; O 134: -1.91 -1.23 0.15; In 17: 2.35 0.47 0.49; In 4: -0.86 -1.99 -1.38; O 124: 1.90 1.27 -1.43; O 119: 0.41 -0.90 -2.67; In 9: 0.28 1.47 -2.70; Zn 69: 0.46 -1.17 2.83; O 97: 2.80 -1.46 -0.34; O 121: -1.60 -0.72 2.82; Zn 62: 2.31 -1.21 -2.20; O 158: -0.99 2.53 2.11; O 126: 0.55 -2.86 1.84; O 148: -3.15 1.24 0.88; O 130: -1.77 1.49 -2.67; O 151: 2.21 2.60 0.97; In 30: -2.03 -2.65 1.79; O 163: 0.13 -3.72 -1.02", "about_this_form": ["The perfect film here is a lower form of the cell, to which the search for this defect led."], "O": "atom 134", "is": "the most changed O within 4 Å", "neighbours_(and_how_many_O_each_metal_has)": "In at 2.01 Å (4 O), In at 2.17 Å (6 O), In at 2.30 Å (6 O), Zn at 2.32 Å (5 O)", "from_the_defect_Å": 2.28, "in_the_perfect_film": "In at 2.04 Å (5 O), In at 2.08 Å (5 O), In at 2.15 Å (6 O)", "moved_from_there_Å": 0.8, "initial-state_shift_in_r²SCAN_eV": 0.49, "of_which_the_change_from_the_perfect_film_eV": 0.76, "absorption_in_the_perfect_film": {"cross-section_in_Mb_at_every_0.5_eV_from_528_eV": {"r²SCAN, whole hole": "0.00 0.00 0.00 0.00 0.02 0.08 0.18 0.32 0.55 0.83 0.94 0.94 0.81 0.60 0.50 0.47 0.48 0.55 0.68 0.73 0.73 0.75 0.79 0.78 0.70 0.55 0.45 0.39 0.36 0.37 0.37 0.31 0.26 0.24 0.24 0.25 0.25 0.23 0.26 0.32 0.36", "r²SCAN, half a hole": "0.00 0.00 0.00 0.02 0.06 0.13 0.22 0.36 0.57 0.77 0.97 1.07 0.93 0.73 0.59 0.52 0.54 0.64 0.75 0.81 0.86 0.93 0.97 0.95 0.87 0.74 0.62 0.52 0.51 0.50 0.44 0.36 0.31 0.29 0.29 0.28 0.26 0.27 0.32 0.35 0.38", "LAK, whole hole": "0.00 0.00 0.00 0.00 0.03 0.09 0.19 0.32 0.56 0.82 0.91 0.92 0.80 0.59 0.49 0.45 0.47 0.54 0.66 0.72 0.72 0.73 0.76 0.75 0.66 0.52 0.42 0.37 0.35 0.36 0.37 0.32 0.26 0.24 0.24 0.25 0.25 0.23 0.26 0.32 0.36"}, "peaks_in_eV_(and_Mb)": {"r²SCAN, whole hole": "533.3 (0.95), 539.2 (0.79)", "r²SCAN, half a hole": "533.4 (1.07), 539.0 (0.97)", "LAK, whole hole": "533.4 (0.93), 539.2 (0.76)"}, "edge_eV": {"r²SCAN, whole hole": 531.27, "r²SCAN, half a hole": 531.14, "LAK, whole hole": 531.26}, "mean_energy_eV": {"r²SCAN, whole hole": 538.03, "r²SCAN, half a hole": 538.19, "LAK, whole hole": 538.03}}, "absorption_with_the_defect": {"cross-section_in_Mb_at_every_0.5_eV_from_528_eV": {"r²SCAN, whole hole": "0.00 0.00 0.00 0.00 0.06 0.22 0.32 0.38 0.52 0.72 0.89 1.01 1.03 0.88 0.66 0.58 0.53 0.51 0.55 0.54 0.51 0.50 0.48 0.48 0.51 0.55 0.56 0.52 0.45 0.39 0.40 0.41 0.35 0.30 0.30 0.33 0.36 0.37 0.37 0.36 0.36", "r²SCAN, half a hole": "0.00 0.00 0.00 0.02 0.08 0.21 0.34 0.46 0.59 0.74 0.89 1.10 1.24 1.08 0.86 0.72 0.64 0.67 0.68 0.64 0.61 0.58 0.57 0.59 0.64 0.71 0.71 0.62 0.52 0.50 0.52 0.45 0.38 0.36 0.37 0.39 0.40 0.40 0.38 0.39 0.39", "LAK, whole hole": "0.00 0.00 0.00 0.01 0.10 0.27 0.30 0.39 0.56 0.75 0.90 0.97 0.97 0.82 0.64 0.57 0.50 0.48 0.52 0.51 0.48 0.48 0.45 0.44 0.48 0.52 0.53 0.52 0.46 0.40 0.40 0.41 0.36 0.31 0.31 0.33 0.36 0.36 0.35 0.34 0.35"}, "peaks_in_eV_(and_Mb)": {"r²SCAN, whole hole": "533.8 (1.04), 537.2 (0.56), 540.9 (0.56)", "r²SCAN, half a hole": "534.0 (1.24), 536.8 (0.69), 540.7 (0.73)", "LAK, whole hole": "533.7 (0.99), 537.2 (0.53), 541.0 (0.53)"}, "edge_eV": {"r²SCAN, whole hole": 530.6, "r²SCAN, half a hole": 530.64, "LAK, whole hole": 530.43}, "mean_energy_eV": {"r²SCAN, whole hole": 538.13, "r²SCAN, half a hole": 538.16, "LAK, whole hole": 538.09}}, "change_from_the_perfect_film_eV": {"edge": {"r²SCAN, whole hole": -0.67, "r²SCAN, half a hole": -0.49, "LAK, whole hole": -0.83}, "mean energy": {"r²SCAN, whole hole": 0.1, "r²SCAN, half a hole": -0.03, "LAK, whole hole": 0.06}}, "run_times": ["r²SCAN ground state, with core levels and field gradients, in VASP, 2 runs (167 to 168 atoms): 406 to 880 s each on 16 vCPUs (AMD EPYC, Intel Xeon).", "r²SCAN single point with a core hole, and its absorption at that density, in VASP, 2 runs (167 to 168 atoms): 2,023 to 2,493 s each on 16 vCPUs (AMD EPYC, Intel Xeon).", "r²SCAN single point with half a core hole, and its absorption at that density, in VASP, 2 runs (167 to 168 atoms): 1,792 to 3,057 s each on 16 vCPUs (AMD EPYC).", "LAK single point with a core hole, and its absorption at that density, in VASP, 2 runs (167 to 168 atoms): 1,814 to 2,265 s each on 16 vCPUs (AMD EPYC, Intel Xeon).", "LAK ground state, with core levels and field gradients, in VASP, 2 runs (167 to 168 atoms): 704 to 771 s each on 16 vCPUs (AMD EPYC, Intel Xeon)."]}